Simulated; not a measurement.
{"formula": "Ba8Rh3O", "space_group": "R-3m", "property": "one free layer's structure and bands, and the energy to peel it off the crystal", "method": {"name": "r²SCAN+rVV10", "program": "dft", "known_error": "Layers with moments or a Hubbard U are all but untested against measurement, and in our tests of r²SCAN+rVV10 on others its exfoliation energies lay within the wide scatter of measurements for three crystals and 35% under the one measurement for a fourth, and of gapless layers only graphene has been compared, whose work function it put 0.3 eV too low."}, "notes": ["The layer's values leave out spin–orbit coupling.", "The free layer keeps the order of spins that it has within the crystal, and no other was tried.", "r²SCAN can give a metal moments that the real one lacks, so the layer's may be false, and so may the bands that it has with them.", "The layer was relaxed with about 14 Å of vacuum between its images, keeping its symmetry, and wasn't tested for distortions or unstable vibrations. Its cell is converged to about 0.3% by its stress, with any steps made between relaxations in fixed cells.", "The space group and the ground state are the bulk crystal's, as are the sizes of the errors in the later notes, though their warnings about the method hold for the layer too."], "caution": "Some of these results are doubtful; see the notes after them.", "structure": {"free_layer": {"layer_group_in_its_standard_setting": "p-3m1", "cell": {"a": 8.661, "b": 8.661, "gamma": 120.0}, "columns": ["element", "x", "y", "height_Å"], "atoms": [["Ba", 0.3333, 0.6667, -1.728], ["Ba", 0.3119, 0.1559, -1.519], ["Ba", 0.8441, 0.1559, -1.519], ["Ba", 0.8441, 0.6881, -1.519], ["Ba", 0.1559, 0.3119, 1.519], ["Ba", 0.1559, 0.8441, 1.519], ["Ba", 0.6881, 0.8441, 1.519], ["Ba", 0.6667, 0.3333, 1.728], ["Rh", 0.0, 0.5, 0.0], ["Rh", 0.5, 0.0, 0.0], ["Rh", 0.5, 0.5, 0.0], ["O", 0.0, 0.0, 0.0]], "relaxed_in": "r²SCAN+rVV10"}, "bulk_crystal": {"cell": {"a": 8.628, "c": 22.105}, "sites": [["Ba", "6c", 0, 0, 0.2463], ["Ba", "18h", 0.1573, 0.8427, 0.5695], ["Rh", "9d", 0.5, 0, 0.5], ["O", "3b", 0, 0, 0.5]], "relaxed_in": "r²SCAN+rVV10", "starting_structure": "a calculated one from the Alexandria database"}}, "values": {"exfoliation_energy_meV_per_Å2": 32.1, "exfoliation_energy_meV_per_atom": 172, "exfoliation_energy_from_a_better_stacking_meV_per_Å2": 33.6, "layer_band_gap_eV": 0.0, "layer_states_at_fermi_level_per_eV_per_atom": 0.69, "layer_work_function_eV": 2.49, "layer_magnetic_order": "ferromagnetic", "layer_net_moment_μB_per_formula_unit": 0.92, "layer_thickness_between_outermost_nuclei_Å": 3.46, "layer_strain_when_freed_percent": 0.4, "layer_spacing_in_the_crystal_Å": 7.37, "shortest_contact_between_layers_Å": 4.7}, "ground_state": {"method": "r²SCAN+rVV10", "program": "dft", "energy_above_hull_meV_per_atom": 44, "magnetic_order": "ferromagnetic", "kind_of_order_is_decided_in_this_method": false}, "notes_on_the_results": {"notes": ["Those differ slightly, which adds to the error of any difference between the runs, and can by itself fail a check.", "By an estimate from runs of rigid layers, the crystal would gain 1.5 meV/Å² by sliding its layers to another stacking.", "The shortest contact between the crystal's layers is Ba–Ba, which may be partly a chemical bond, unlike those in the van der Waals crystals of our tests.", "The remaining notes are on the crystal's structure and ground state.", "The magnetic order is undecided, since a rougher run with opposed spins, which are slight within the atomic spheres, ended near or below parallel spins and wasn't followed up. DFT often gives a metal weak moments that the real one lacks, so this one's may not be real."]}, "run_times": {"this_property": ["r²SCAN+rVV10 single point, 13 runs (12 atoms, 441 k-points, spin-polarised): 65 s to 5.2 min each on 16 vCPUs (AMD EPYC), summing to 38 min.", "r²SCAN+rVV10 single point, 3 runs (12 atoms, 49 k-points, spin-polarised, cell with vacuum): 60 s to 1.8 min each on 16 vCPUs (AMD EPYC), summing to 3.8 min.", "r²SCAN+rVV10 relaxation in a fixed cell, 3 runs (12 atoms, 49 k-points, spin-polarised, cell with vacuum): from 2.4 min (3 steps) to 3.0 min (4 steps) on 16 vCPUs (AMD EPYC), summing to 8.4 min.", "r²SCAN+rVV10 single point with band energies (12 atoms, 49 k-points, bands at 51 k-points, spin-polarised, cell with vacuum): 1.7 min on 16 vCPUs (AMD EPYC).", "Together these used 14 vCPU-hours."]}}